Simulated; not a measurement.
{"property": "segregation of a dopant, solute or vacancy to a planar fault", "host": "Ru", "host_structure": "fcc", "fault": "intrinsic stacking fault on (1 1 1)", "guest": "Ni on a site of Ru", "series": ["Guests on sites of Ru at the intrinsic stacking fault on (1 1 1) in fcc Ru"], "definition": "A segregation energy is that of the cell with the guest at a site, less that with it at the reference, 12.0 Å from the fault's middle. A negative one means that the fault binds the guest.", "method": "r²SCAN, with plane waves and PAW, in a fixed periodic cell of 132 sites, in which the faults lie 24 Å apart and the guest 9.3 Å from its images. The learned potential PET-MAD, which knows no charge, relaxed 15 starts, with the guest or its neighbours pushed off each site. r²SCAN relaxed every atom, from each ideal site, keeping each start's symmetry. The plane waves faded out smoothly about a cutoff of 480 eV, with Gaussian smearing of 0.2 eV, and energies are taken to zero width. It was relaxed on 4×4×1 k-points, and its energy is on 7×7×2. The DFT code's search for lower electronic states ran on each final structure, on the coarser mesh, and included magnetic ones. PBEsol and RPBE repeated the main sites as single points on r²SCAN's structures, at 360 and 360 eV. The structures were scaled by 0.996 for PBEsol and 1.012 for RPBE, which brings the pure host to that functional's own volume. There is no spin–orbit coupling, and no vibration or temperature. Neighbours are listed out to 3.27 Å, or to 1.22 times the nearest one's distance if that is more.", "known_errors": "No segregation energy has been checked directly. The changes that they imply in an intrinsic fault's energy missed their check against four measured alloys of Cu and Ag, with 5 to 10% of solute: all fell, as measured, but the median error was 75% (8 mJ/m²), and the three of Cu fell too far. Wider or longer cells, or denser k-meshes, moved the energies of ten substitutional solutes in nonmagnetic elemental metals by 0.005 eV (5%) on average, and at most by 0.02. Larger cells weren't tried in compounds. A search with three times the starts and no symmetry changed one of 13 cases drawn at random, none of them an interstitial, by over 0.01 eV. That was Ni in TiN, by 0.06, which can leave its site in several directions. A metal's expansion is an estimate, corrected by the finer mesh's stress and a guessed stiffness, and can differ by 0.05 Å from its relaxed structure's.", "segregation_energy_on_the_site_nearest_the_fault's_middle_eV": {"r2SCAN": 0.221, "PBEsol": 0.207, "RPBE": 0.205}, "agreement": "The methods agree on the sign. They span 0.016, or 8% of their mean size.", "lowest_site_near_the_fault": {"height_ang": -5.42, "segregation_energy_eV": {"r2SCAN": -0.033, "PBEsol": -0.033, "RPBE": -0.033}}, "sites": [{"height_ang": -1.05, "segregation_energy_eV": {"r2SCAN": 0.221, "PBEsol": 0.207, "RPBE": 0.205}, "r2SCAN": {"without_the_guest": {"stacking": "hexagonal", "neighbours_ang": "3 Ru at 2.613, 3 Ru at 2.658, 6 Ru at 2.677", "bader_charge_e": 0.01}, "neighbours_ang": "3 Ru at 2.618, 3 Ru at 2.654, 6 Ru at 2.660", "move_off_the_site_ang": 0.02, "bader_charge_e": 0.02, "segregation_on_the_coarser_mesh_eV": 0.219}}, {"height_ang": -3.22, "segregation_energy_eV": {"r2SCAN": 0.054, "PBEsol": 0.053, "RPBE": 0.047}, "r2SCAN": {"without_the_guest": {"stacking": "cubic", "neighbours_ang": "3 Ru at 2.658, 6 Ru at 2.677, 3 Ru at 2.695", "bader_charge_e": -0.01}, "neighbours_ang": "3 Ru at 2.648, 3 Ru at 2.673, 6 Ru at 2.678", "move_off_the_site_ang": 0.01, "bader_charge_e": 0.01, "segregation_on_the_coarser_mesh_eV": 0.081}}, {"height_ang": -5.42, "segregation_energy_eV": {"r2SCAN": -0.033, "PBEsol": -0.033, "RPBE": -0.033}, "r2SCAN": {"without_the_guest": {"stacking": "cubic", "neighbours_ang": "3 Ru at 2.666, 6 Ru at 2.677, 3 Ru at 2.695", "bader_charge_e": 0.0}, "neighbours_ang": "3 Ru at 2.666, 9 Ru at 2.676", "move_off_the_site_ang": 0.01, "bader_charge_e": 0.02, "segregation_on_the_coarser_mesh_eV": -0.028}}, {"height_ang": -9.79, "segregation_energy_eV": {"r2SCAN": -0.002}, "r2SCAN": {"without_the_guest": {"stacking": "cubic", "neighbours_ang": "9 Ru at 2.677, 3 Ru at 2.682", "bader_charge_e": 0.0}, "neighbours_ang": "6 Ru at 2.669, 6 Ru at 2.674", "move_off_the_site_ang": 0.0, "bader_charge_e": 0.02, "segregation_on_the_coarser_mesh_eV": -0.02}}, {"height_ang": -11.97, "role": "the reference", "stands_at_eV": 0.0, "r2SCAN": {"without_the_guest": {"stacking": "cubic", "neighbours_ang": "12 Ru at 2.677", "bader_charge_e": 0.0}, "neighbours_ang": "6 Ru at 2.666, 6 Ru at 2.674", "move_off_the_site_ang": 0.0, "bader_charge_e": 0.02}}], "change_in_the_fault's_energy_for_each_percent_of_those_sites_mJ_per_m2": {"about": "It's an estimate for dilute guests spread at random, with no segregation. One part sums the energies on the 6 atomic planes of Ru nearest the fault, and is uncertain by about 0.8, from the reference alone. The other is from the fault's own stress, as each per cent changes the lattice by −0.064%, taken as alike along all axes.", "r2SCAN": 17.0, "its_parts": {"from_the_sites": 12.5, "from_the_lattice": 4.5}}, "relaxation_volume_at_the_reference_from_the_cell's_pressure_r2SCAN_ang3": -2.6, "clean_fault_r2SCAN": {"energy_mJ_per_m2": -611, "expansion_along_the_normal_ang": -0.1, "volume_for_each_site_ang3": 13.51}, "perfect_crystal_r2SCAN": {"space_group": "Fm-3m (225)", "unstrained_cell_to_which_the_indices_refer": {"a_ang": 3.786, "b_ang": 3.786, "c_ang": 3.786, "alpha": 90.0, "beta": 90.0, "gamma": 90.0}, "bulk_modulus_at_fixed_shape_and_sites_GPa": 332}, "structures_r2SCAN": {"about": "The atoms are those nearest the guest, in Å from it, with z along the fault's normal.", "cell_ang": [[8.031, -4.636, 0.0], [0.0, 9.273, 0.0], [0.0, 0.0, 23.945]], "at_a_height_of_-1.05_ang": ["Ni 0.000 0.000 0.000", "Ru 1.317 0.761 2.130", "Ru 0.000 -1.521 2.130", "Ru -1.317 0.761 2.130", "Ru 1.341 0.774 -2.156", "Ru 0.000 -1.548 -2.156", "Ru -1.341 0.774 -2.156", "Ru 1.329 2.304 0.017", "Ru 2.660 -0.001 0.017", "Ru -1.331 -2.303 0.017", "Ru 1.331 -2.303 0.017", "Ru -2.660 -0.001 0.017", "Ru -1.329 2.304 0.017", "Ru -2.676 -1.545 2.120", "Ru 2.676 -1.545 2.120", "Ru 0.000 3.090 2.120", "Ru -2.677 -1.545 -2.138", "Ru 2.677 -1.545 -2.138", "Ru 0.000 3.091 -2.138", "Ru 0.000 0.000 4.292", "Ru 2.677 3.091 2.121", "Ru 4.015 0.772 2.121", "Ru -1.339 -3.864 2.121", "Ru 1.339 -3.864 2.121", "Ru -4.015 0.772 2.121", "Ru -2.677 3.091 2.121", "Ru 2.676 3.087 -2.143", "Ru 4.012 0.774 -2.143", "Ru -1.336 -3.861 -2.143", "Ru 1.336 -3.861 -2.143"], "at_the_reference": ["Ni 0.000 0.000 0.000", "Ru 1.335 0.771 -2.176", "Ru -1.335 -0.771 2.176", "Ru 1.335 -0.771 2.176", "Ru 0.000 -1.542 -2.176", "Ru 0.000 1.542 2.176", "Ru -1.335 0.771 -2.176", "Ru 1.337 2.315 0.000", "Ru 2.674 0.000 0.000", "Ru -1.337 -2.315 0.000", "Ru 1.337 -2.315 0.000", "Ru -2.674 0.000 0.000", "Ru -1.337 2.315 0.000", "Ru 2.673 1.543 2.178", "Ru -2.673 -1.543 -2.178", "Ru 0.000 -3.087 2.178", "Ru 2.673 -1.543 -2.178", "Ru -2.673 1.543 2.178", "Ru 0.000 3.087 -2.178", "Ru -4.013 -0.771 2.185", "Ru 2.674 3.090 -2.185", "Ru -2.674 -3.090 2.185", "Ru 4.013 0.771 -2.185", "Ru -1.339 -3.861 -2.185", "Ru 2.674 -3.090 2.185", "Ru 1.339 -3.861 -2.185", "Ru 4.013 -0.771 2.185", "Ru -4.013 0.771 -2.185", "Ru -1.339 3.861 2.185", "Ru -2.674 3.090 -2.185"]}, "run_times": ["r²SCAN relaxation of the perfect crystal, in the DFT code (1 atoms): 14 s on 8 vCPUs (AMD EPYC).", "r²SCAN relaxation of a fault, with single points of it and of the perfect crystal, in the DFT code (11 atoms): 246 s on 16 vCPUs (AMD EPYC).", "a search of a guest's sites and forms on the learned potential PET-MAD (132 atoms): 64 s on 16 vCPUs (AMD EPYC).", "r²SCAN runs of the wide cell without a guest, in the DFT code, 2 runs (132 atoms): 77 to 422 s each on 16 vCPUs (AMD EPYC).", "r²SCAN relaxation and single point of a guest at one site, in the DFT code, 5 runs (132 atoms): 1,027 to 4,662 s each on 16 vCPUs (AMD EPYC, AMD EPYC 9755, Intel Xeon).", "PBEsol search for the perfect crystal's volume, in the DFT code (1 atoms): 8 s on 8 vCPUs (AMD EPYC).", "PBEsol single points on r²SCAN's structures, in the DFT code, 4 runs (132 atoms): 399 to 1,429 s each on 16 vCPUs (AMD EPYC 9755, Intel Xeon 6975P-C).", "RPBE search for the perfect crystal's volume, in the DFT code (1 atoms): 7 s on 8 vCPUs (AMD EPYC).", "RPBE single points on r²SCAN's structures, in the DFT code, 4 runs (132 atoms): 398 to 1,215 s each on 16 vCPUs (Intel Xeon 6975P-C, Intel Xeon Platinum 8488C)."]}